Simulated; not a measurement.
{"material": "amorphous Y₁O₀.₉₁N₀.₃₉ on monolayer MoS₂", "family": "amorphous insulators on monolayer channels", "design": {"channel": "MoS2", "host": "Y", "guest": null, "share": 0.5, "nitrogen": 0.3}, "what": "one periodic stack of amorphous Y₁O₀.₉₁N₀.₃₉ and monolayer MoS₂, with two interfaces", "formula": "Mo12Y48H8N20O46S24", "method": "A stack is periodic, with one perfect trigonal prismatic sheet of 12 formula units between the two faces of a film of the insulator. The film was melted and quenched alone by the learned potential PET-MAD, with every mass set to 25 u, and four hydrogens on each face, which extra anions balance (two H₂O in an oxide). Restraints kept it within 21 Å, the anions apart, and each hydrogen on an anion near its face. That potential, with D3's dispersion, laid the sheet on the film and set the stack's height. Then r²SCAN+rVV10 relaxed its atoms for up to about eight steps at Γ, and r²SCAN at one other k-point lined up the sheet and the film's middle by the potentials at their atoms. The insulator's edges are medians over 6 cells of the glass alone, which PET-MAD quenched and r²SCAN relaxed. They are from PBE0 with 1/ε∞ of exact exchange, in one snapshot of PET-MAD's zero-point and 300 K vibrations. The sheet is cut from the 2H crystal, as r²SCAN+rVV10 relaxes that. Its edges are the free sheet's in HSE06, each moved as spin–orbit coupling moves r²SCAN's. The code is our DFT code, but for the crystal, the spin–orbit shifts and the glass's ε∞, which are VASP's.", "check_against_measurements": {"summary": "This method failed its check, against 20 barriers for holes by photoemission on MoS₂ and WS₂ of one or more layers. A change of insulator was 1.31 eV off (root mean square), where 0.5 was allowed and predicting no change gives 1.28. The values were 1.0 eV off, and the worst, one each of TiO₂ and ZnO, 2.5 eV. Three changes of channel on silica were 0.95 eV off, against 0.57. Six conduction edges by internal photoemission were from 0.4 eV too low to 1.4 eV too high. These figures are from before hydrogen was tethered to the anions in the melt. The channel's gap, which the barrier for electrons subtracts, is unchecked, as are the density, the permittivity and the bonds.", "properties": {}}, "caveats": ["The barriers rest on the dipoles of the film's faces, which the potential and the assumed amount of hydrogen set, and the standard errors leave that out. The potential feels no long-range field, and nothing keeps a film unpolarised. So a stack's barriers are for the film's middle, between faces whose own can differ by 2 eV. An insulator that is grown on a sheet may meet it quite differently, and its screening of the sheet's gap isn't included.", "A stack has a gap if r²SCAN gives it over 0.3 eV at its one k-point. The others are averaged in, and the mean is unsound if they are the majority.", "By our own rule, a cell is partly crystallised if its cations' strongest Bragg peak is over half a perfect crystal's. Glassy ones have 0.15 to 0.4 of it, and some lie between.", "The hybrid's gaps of these glasses can miss those of real films by about 2 eV either way. Silica's is 9.9 eV against a measured 8.9 (Afanas'ev and Stesmans, 2000).", "The quick quench leaves defects in some films, such as molecules of water, or silicon with under four anions."], "caution": "Some of these results are doubtful; see the notes after them.", "this_stack": {"electron_barrier_ev": null, "hole_barrier_ev": null, "r2scan_gap_at_one_k_point_ev": 0.149}, "mean_of_all_stacks": {"electron_barrier_ev": null, "hole_barrier_ev": null, "percent_with_a_gap": 18.75}, "partly_crystallised": false, "strongest_bragg_peak_of_the_cations": 0.431, "closest_pair_across_without_hydrogen": {"atoms": "S–N", "angstrom": 2.66}, "hydrogens_on_no_anion": 0, "oxygens_with_two_or_more_hydrogens": 0, "quench_ps": 13.8, "structure_from_learned_potential": {"lattice_angstrom": [[11.0, 0.0, 0.0], [-5.5, 9.526, 0.0], [0.0, 0.0, 26.089]], "sites_fractional": [["Mo", 0.1693, 0.6826, 0.0632], ["S", 0.8374, 0.3482, 0.9999], ["S", 0.8398, 0.3482, 0.1186], ["Mo", 0.3386, 0.0173, 0.0621], ["S", 0.0067, 0.683, 0.001], ["S", 1.0, 0.6814, 0.1212], ["Mo", 0.1718, 0.1816, 0.0595], ["S", 0.8374, 0.8479, 0.9999], ["S", 0.8358, 0.8483, 0.119], ["Mo", 0.3368, 0.5157, 0.0613], ["S", 0.0036, 0.1803, 0.9998], ["S", 0.0037, 0.1807, 0.1177], ["Mo", 0.5053, 0.8488, 0.0629], ["S", 0.172, 0.5212, 0.0026], ["S", 0.1686, 0.513, 0.1212], ["Mo", 0.5034, 0.3489, 0.0596], ["S", 0.1713, 0.0127, 0.0012], ["S", 0.1707, 0.0171, 0.1197], ["Mo", 0.6686, 0.6823, 0.0596], ["S", 0.3374, 0.35, 0.0005], ["S", 0.3369, 0.3476, 0.1199], ["Mo", 0.8351, 0.0136, 0.0591], ["S", 0.5012, 0.6832, 0.0015], ["S", 0.504, 0.6803, 0.1215], ["Mo", 0.6717, 0.1817, 0.0603], ["S", 0.3386, 0.8501, 0.0058], ["S", 0.3378, 0.8504, 0.1227], ["Mo", 0.8377, 0.5155, 0.0599], ["S", 0.5039, 0.1812, 0.0008], ["S", 0.5073, 0.1861, 0.1203], ["Mo", 0.0038, 0.8477, 0.0606], ["S", 0.6704, 0.5156, 0.9998], ["S", 0.6683, 0.517, 0.1178], ["Mo", 0.0047, 0.3493, 0.0593], ["S", 0.6676, 0.0128, 0.0007], ["S", 0.6741, 0.0176, 0.1211], ["Y", 0.6684, 0.1893, 0.5705], ["N", 0.1722, 0.3933, 0.8949], ["O", 0.6451, 0.9436, 0.7871], ["N", 0.2567, 0.8336, 0.4698], ["O", 0.342, 0.5093, 0.7002], ["Y", 0.833, 0.3027, 0.3623], ["Y", 0.5312, 0.2934, 0.4389], ["Y", 0.9892, 0.2103, 0.5814], ["N", 0.5704, 0.1578, 0.4901], ["O", 0.082, 0.2421, 0.5048], ["Y", 0.1325, 0.181, 0.8566], ["O", 0.206, 0.0893, 0.5762], ["Y", 0.0604, 0.7679, 0.4175], ["O", 0.764, 0.0599, 0.5453], ["O", 0.9412, 0.5313, 0.411], ["Y", 0.6627, 0.5293, 0.5551], ["O", 0.3004, 0.5938, 0.7918], ["Y", 0.5305, 0.9214, 0.8621], ["N", 0.9017, 0.3025, 0.6426], ["O", 0.547, 0.8442, 0.4545], ["Y", 0.798, 0.0951, 0.6902], ["O", 0.2175, 0.8343, 0.3558], ["Y", 0.8, 0.8741, 0.8129], ["N", 0.1037, 0.0941, 0.3492], ["O", 0.3087, 0.2037, 0.4655], ["Y", 0.1126, 0.0799, 0.7368], ["O", 0.5244, 0.3203, 0.7056], ["O", 0.9156, 0.0249, 0.6321], ["O", 0.1347, 0.7598, 0.6395], ["Y", 0.7474, 0.3572, 0.6804], ["O", 0.638, 0.3396, 0.3642], ["Y", 0.1642, 0.2957, 0.3014], ["Y", 0.0448, 0.9014, 0.6183], ["O", 0.0579, 0.6124, 0.2549], ["Y", 0.2998, 0.3689, 0.517], ["Y", 0.7795, 0.6891, 0.6906], ["Y", 0.6068, 0.0061, 0.295], ["O", 0.0639, 0.6987, 0.8124], ["Y", 0.5931, 0.3077, 0.2754], ["O", 0.0225, 0.2247, 0.2367], ["O", 0.3541, 0.8523, 0.7234], ["O", 0.9876, 0.8667, 0.7022], ["N", 0.3036, 0.7959, 0.8898], ["O", 0.5928, 0.0999, 0.6653], ["Y", 0.9338, 0.3753, 0.239], ["N", 0.6394, 0.5136, 0.4659], ["O", 0.6426, 0.7985, 0.8769], ["N", 0.7541, 0.2327, 0.285], ["O", 0.4109, 0.0307, 0.8194], ["O", 0.2786, 0.1241, 0.8878], ["O", 0.1879, 0.4149, 0.5903], ["O", 0.3295, 0.2423, 0.2678], ["Y", 0.7151, 0.8595, 0.5899], ["O", 0.5554, 0.6799, 0.541], ["Y", 0.4007, 0.5717, 0.6214], ["Y", 0.211, 0.9991, 0.2996], ["O", 0.6192, 0.0686, 0.3792], ["N", 0.0325, 0.9065, 0.2381], ["O", 0.2625, 0.5206, 0.4733], ["N", 0.564, 0.8028, 0.6547], ["Y", 0.8913, 0.6634, 0.2548], ["Y", 0.4158, 0.8904, 0.3976], ["N", 0.8866, 0.5686, 0.7157], ["N", 0.7346, 0.8901, 0.2763], ["N", 0.9149, 0.2103, 0.4218], ["Y", 0.5136, 0.2211, 0.8753], ["O", 0.3048, 0.6934, 0.5877], ["Y", 0.8445, 0.4993, 0.7964], ["Y", 0.1713, 0.5838, 0.8516], ["Y", 0.9015, 0.0068, 0.2192], ["O", 0.2801, 0.0607, 0.6916], ["Y", 0.3679, 0.7237, 0.5071], ["Y", 0.7471, 0.5653, 0.3759], ["N", 0.816, 0.7242, 0.6005], ["N", 0.4348, 0.0533, 0.2696], ["O", 0.9382, 0.4075, 0.5391], ["O", 0.4349, 0.051, 0.585], ["Y", 0.394, 0.8804, 0.6404], ["Y", 0.4931, 0.4378, 0.7683], ["O", 0.2536, 0.2868, 0.7828], ["N", 0.9652, 0.161, 0.7488], ["Y", 0.1473, 0.3964, 0.7486], ["Y", 0.0638, 0.1142, 0.4352], ["Y", 0.4843, 0.7369, 0.7394], ["Y", 0.825, 0.1852, 0.8159], ["Y", 0.1094, 0.7634, 0.7245], ["O", 0.6587, 0.7103, 0.3761], ["Y", 0.7079, 0.0726, 0.4594], ["Y", 0.0294, 0.4132, 0.4658], ["O", 0.0603, 0.9678, 0.8084], ["Y", 0.3246, 0.0356, 0.514], ["Y", 0.4079, 0.2169, 0.6298], ["Y", 0.8749, 0.9037, 0.3482], ["O", 0.3241, 0.5208, 0.291], ["O", 0.6662, 0.5472, 0.2957], ["N", 0.914, 0.8769, 0.4377], ["O", 0.4408, 0.4085, 0.5854], ["O", 0.9058, 0.0709, 0.8593], ["N", 0.7701, 0.4419, 0.2196], ["O", 0.6581, 0.1394, 0.8766], ["Y", 0.2037, 0.9143, 0.8541], ["Y", 0.0634, 0.5266, 0.6037], ["Y", 0.5494, 0.6683, 0.3021], ["O", 0.7244, 0.2395, 0.752], ["O", 0.0443, 0.4087, 0.3221], ["O", 0.9319, 0.7425, 0.3377], ["Y", 0.2075, 0.6314, 0.3106], ["O", 0.4415, 0.7882, 0.3307], ["Y", 0.4842, 0.0988, 0.74], ["N", 0.6554, 0.6784, 0.7594], ["N", 0.6164, 0.3958, 0.8242], ["O", 0.6517, 0.3597, 0.6041], ["Y", 0.6769, 0.736, 0.4585], ["O", 0.9871, 0.4095, 0.8105], ["H", 0.0876, 0.9126, 0.2055], ["H", 0.7351, 0.4372, 0.1834], ["H", 0.4087, 0.0287, 0.2316], ["H", 0.3249, 0.2437, 0.2308], ["H", 0.0955, 0.3561, 0.9222], ["H", 0.2976, 0.7707, 0.9277], ["H", 0.2628, 0.4332, 0.9157], ["H", 0.6621, 0.7779, 0.9107]]}, "structure_after_r2scan": {"lattice_angstrom": [[11.0, 0.0, 0.0], [-5.5, 9.526, 0.0], [0.0, 0.0, 26.089]], "sites_fractional": [["Mo", 0.0886, 0.6753, 0.0625], ["S", 0.7561, 0.3425, 0.9993], ["S", 0.7552, 0.34, 0.1203], ["Mo", 0.2551, 0.0083, 0.0609], ["S", 0.9236, 0.6742, 0.0013], ["S", 0.9211, 0.6744, 0.1215], ["Mo", 0.0894, 0.1761, 0.0603], ["S", 0.7552, 0.84, 0.0011], ["S", 0.7578, 0.8442, 0.121], ["Mo", 0.2563, 0.5081, 0.0619], ["S", 0.9222, 0.1758, 0.0001], ["S", 0.92, 0.1728, 0.1202], ["Mo", 0.4213, 0.8408, 0.0616], ["S", 0.0896, 0.5096, 0.0019], ["S", 0.0865, 0.5055, 0.1218], ["Mo", 0.423, 0.3414, 0.0611], ["S", 0.0888, 0.0082, 0.0004], ["S", 0.089, 0.0107, 0.1198], ["Mo", 0.5891, 0.6748, 0.0617], ["S", 0.2575, 0.3427, 0.0019], ["S", 0.2562, 0.3406, 0.1211], ["Mo", 0.7547, 0.008, 0.0598], ["S", 0.4225, 0.6743, 0.0017], ["S", 0.4227, 0.6752, 0.1218], ["Mo", 0.5918, 0.1753, 0.0596], ["S", 0.2536, 0.8411, 0.0025], ["S", 0.2561, 0.8431, 0.1218], ["Mo", 0.7558, 0.5063, 0.061], ["S", 0.4234, 0.175, 0.0006], ["S", 0.4246, 0.1748, 0.1207], ["Mo", 0.9229, 0.8415, 0.0607], ["S", 0.5892, 0.5084, 0.0013], ["S", 0.5891, 0.5072, 0.1212], ["Mo", 0.9193, 0.3407, 0.0603], ["S", 0.5865, 0.0049, 0.0001], ["S", 0.59, 0.0085, 0.1207], ["Y", 0.6866, 0.1834, 0.5675], ["N", 0.2155, 0.4165, 0.8826], ["O", 0.6526, 0.944, 0.7862], ["N", 0.2879, 0.8298, 0.4694], ["O", 0.376, 0.5159, 0.7012], ["Y", 0.8697, 0.3069, 0.3638], ["Y", 0.5624, 0.3, 0.4403], ["Y", 0.0162, 0.2151, 0.5873], ["N", 0.5951, 0.152, 0.487], ["O", 0.1002, 0.2344, 0.5088], ["Y", 0.133, 0.1848, 0.8467], ["O", 0.2394, 0.1014, 0.5735], ["Y", 0.0941, 0.7675, 0.4187], ["O", 0.7929, 0.0623, 0.549], ["O", 0.9768, 0.5319, 0.4102], ["Y", 0.7039, 0.5395, 0.5566], ["O", 0.2368, 0.6024, 0.7649], ["Y", 0.5273, 0.921, 0.8579], ["N", 0.9767, 0.3304, 0.6606], ["O", 0.5796, 0.8445, 0.4533], ["Y", 0.8105, 0.091, 0.6976], ["O", 0.2489, 0.8332, 0.356], ["Y", 0.8109, 0.8816, 0.8141], ["N", 0.1343, 0.0975, 0.3484], ["O", 0.3378, 0.205, 0.4655], ["Y", 0.1189, 0.0702, 0.7331], ["O", 0.553, 0.3248, 0.7011], ["O", 0.9494, 0.0331, 0.641], ["O", 0.1675, 0.754, 0.6409], ["Y", 0.7798, 0.3589, 0.6797], ["O", 0.6694, 0.3421, 0.3656], ["Y", 0.196, 0.298, 0.3], ["Y", 0.0877, 0.9048, 0.6223], ["O", 0.088, 0.6142, 0.2553], ["Y", 0.3173, 0.3508, 0.524], ["Y", 0.8095, 0.6931, 0.6932], ["Y", 0.6413, 0.0112, 0.2957], ["O", 0.0588, 0.7014, 0.8149], ["Y", 0.6238, 0.3098, 0.2787], ["O", 0.0513, 0.2278, 0.2347], ["O", 0.3902, 0.8723, 0.7212], ["O", 0.0223, 0.8553, 0.7041], ["N", 0.303, 0.7901, 0.8876], ["O", 0.6243, 0.1109, 0.66], ["Y", 0.9647, 0.3778, 0.2396], ["N", 0.6856, 0.5211, 0.4663], ["O", 0.6364, 0.7976, 0.8754], ["N", 0.784, 0.2408, 0.2846], ["O", 0.4061, 0.0264, 0.8172], ["O", 0.2703, 0.1226, 0.8861], ["O", 0.2243, 0.411, 0.5941], ["O", 0.3583, 0.2422, 0.2656], ["Y", 0.7534, 0.8675, 0.5942], ["O", 0.5992, 0.6938, 0.5422], ["Y", 0.4391, 0.5761, 0.6218], ["Y", 0.2369, 0.9965, 0.3017], ["O", 0.662, 0.0695, 0.3785], ["N", 0.0629, 0.9063, 0.2373], ["O", 0.2911, 0.5121, 0.4797], ["N", 0.5952, 0.8096, 0.6574], ["Y", 0.9267, 0.67, 0.257], ["Y", 0.4512, 0.8971, 0.3981], ["N", 0.8985, 0.5622, 0.719], ["N", 0.7693, 0.8937, 0.2768], ["N", 0.9492, 0.2153, 0.4232], ["Y", 0.5024, 0.2141, 0.8723], ["O", 0.3405, 0.6927, 0.5875], ["Y", 0.8381, 0.5023, 0.7988], ["Y", 0.1675, 0.5828, 0.8417], ["Y", 0.9317, 0.0077, 0.2198], ["O", 0.2963, 0.0712, 0.6853], ["Y", 0.404, 0.7224, 0.5072], ["Y", 0.7838, 0.5682, 0.3771], ["N", 0.8532, 0.732, 0.604], ["N", 0.4655, 0.0565, 0.2751], ["O", 0.9678, 0.3924, 0.5469], ["O", 0.4565, 0.0459, 0.5821], ["Y", 0.4246, 0.8843, 0.6392], ["Y", 0.4961, 0.432, 0.7589], ["O", 0.2621, 0.2831, 0.772], ["N", 0.9684, 0.1495, 0.758], ["Y", 0.1402, 0.3845, 0.7316], ["Y", 0.0971, 0.1198, 0.436], ["Y", 0.5014, 0.7406, 0.7368], ["Y", 0.8264, 0.1862, 0.8208], ["Y", 0.1324, 0.734, 0.7279], ["O", 0.6943, 0.7116, 0.3771], ["Y", 0.7419, 0.0715, 0.4598], ["Y", 0.0602, 0.4086, 0.4717], ["O", 0.0615, 0.969, 0.8082], ["Y", 0.3497, 0.0335, 0.5119], ["Y", 0.4391, 0.2201, 0.6272], ["Y", 0.9071, 0.9082, 0.3504], ["O", 0.3568, 0.5232, 0.2942], ["O", 0.7025, 0.5506, 0.2952], ["N", 0.9494, 0.8828, 0.4384], ["O", 0.4817, 0.4175, 0.5853], ["O", 0.9108, 0.074, 0.8645], ["N", 0.797, 0.4469, 0.2145], ["O", 0.6489, 0.1343, 0.8779], ["Y", 0.199, 0.9125, 0.8538], ["Y", 0.1063, 0.5326, 0.6069], ["Y", 0.5827, 0.6716, 0.3045], ["O", 0.736, 0.2301, 0.7503], ["O", 0.0741, 0.4086, 0.319], ["O", 0.9688, 0.7499, 0.3384], ["Y", 0.2393, 0.6348, 0.3121], ["O", 0.4748, 0.7925, 0.3311], ["Y", 0.5001, 0.1064, 0.7391], ["N", 0.6734, 0.6804, 0.7609], ["N", 0.6047, 0.3776, 0.8187], ["O", 0.692, 0.3637, 0.6012], ["Y", 0.7132, 0.739, 0.4602], ["O", 0.9666, 0.4074, 0.821], ["H", 0.1268, 0.9225, 0.2064], ["H", 0.7411, 0.4828, 0.1944], ["H", 0.4407, 0.0582, 0.237], ["H", 0.3562, 0.247, 0.2287], ["H", 0.1612, 0.3914, 0.9165], ["H", 0.3069, 0.7428, 0.9208], ["H", 0.3174, 0.4577, 0.8941], ["H", 0.6524, 0.7783, 0.9099]]}, "definitions": "The barrier for holes is the channel's valence edge less the insulator's, and that for electrons is the insulator's conduction edge less the channel's. By our own rule, the glass's valence edge passes over one filled level for every 20 anions, which in oxides usually puts it 0.2 to 0.7 eV under the highest, and with nitrogen can put it further. Its conduction edge passes over up to as many empty levels that are spread over fewer than ten atoms.", "notes_on_the_results": {"caveats": ["Half or more of this design's stacks partly crystallised, so its mean barriers aren't those of a wholly amorphous insulator."], "why_null": "Most of this design's stacks have no gap, so charge can cross their interfaces and pin the line-up. The mean barriers are left null, as are those of each stack with no gap."}, "run_times": ["r²SCAN and HSE06 on the channel in our DFT code, 2 runs (3 to 12 atoms): 8 to 30 s each on 16 vCPUs (AMD EPYC, Intel Xeon).", "melt, quench and vibrations of the glass with PET-MAD, 6 runs (99 atoms): 997 to 1,136 s each on 4 vCPUs (Intel Xeon).", "r²SCAN relaxation of the glass in our DFT code, 6 runs (99 atoms): 90 to 743 s each on 16 vCPUs (AMD EPYC).", "levels of the glass in our DFT code, once with HSE06 and twice with dielectric-dependent PBE0, 6 runs (99 atoms): 201 to 365 s each on 16 vCPUs (AMD EPYC).", "melt and quench of the film with PET-MAD, 16 runs (122 atoms): 657 to 1,640 s each on 4 vCPUs (AMD EPYC, Intel Xeon).", "relaxation of the sheet on the film with PET-MAD and D3, 16 runs (158 atoms): 178 to 999 s each on 4 vCPUs (AMD EPYC, Intel Xeon).", "r²SCAN+rVV10 relaxation of the stack in our DFT code, 16 runs (158 atoms): 54 to 138 s each on 16 vCPUs (AMD EPYC, Intel Xeon)."]}